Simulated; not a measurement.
{"subject": "Segregation of B as an interstitial to the coincidence interface of RuAl(110) with Ti-terminated TiN(111)", "series": ["Guests as interstitials at the coincidence interface of RuAl(110) with Ti-terminated TiN(111), in which the guest changes", "B as an interstitial at the interfaces of RuAl (CsCl type), in which the other material or the faces that meet changes"], "method": "Plane-wave PAW r²SCAN, at a cutoff of 510 eV, with no spin–orbit coupling, zero-point energy or entropy. The periodic cell has 303 sites and one guest for every 1.64 nm² of the interface, 8.9 Å from its images. Its size is fixed, and its second interface, whose atoms are held, is 12.9 Å away across the RuAl. The learned potential PET-MAD proposed forms at the interface from 66 starts. r²SCAN relaxed 6 of those forms, mostly the likeliest to be lowest. The perfect crystal, in a cell of 128 sites, was searched likewise. Throughout, the perfect crystal included, the guest is an added atom. It may prefer another sort of site, which isn't compared here. A guest beside a vacancy wasn't tried, and a large one may lie lower there. Nor was it tried on the sites of the TiN or inside that, where it may lie lower. Relaxations ran to 0.015 eV/Å, looser than the program's default, on 3 k-points with a Gaussian smearing of 0.25 eV. Each energy is a single point on 17 k-points, at a smearing of 0.15 eV, with a search for lower electronic states, extrapolated to no smearing. In those the program solves a few k-points and interpolates to the rest, which isn't its default, and the search's trials take a coarser mesh. The other cells' meshes are about as dense. The other methods are such single points on r²SCAN's lowest structures, scaled to their own volume of RuAl: PBEsol (480 eV, lengths × 0.9975) and RPBE (480 eV, lengths × 1.0131). Neighbours are an element's atoms up to 1.25 times as far as its nearest. A segregation energy is a form's energy less that of the guest's lowest form in the perfect crystal, so a negative one means that the interface binds it. Whether the guest would dissolve or precipitate isn't tested.", "known_errors": "In our tests on 6 cases at interfaces, twice the area moved the lowest segregation energy by 0.04 eV on average (8% of the mean size, and at most 0.11 eV), and the change in the work of separation by 0.07 eV on average (8% of the mean size, and at most 0.18 eV). Harder searches on other potentials found a form over 0.05 eV lower, in the bulk or at the interface, in none of 20 random cases, and on the faces in 4 of 20. None of those tests had a compound wire or SiO2. An added guest in a conducting compound has many forms. ", "lab_check": "Too few measurements could be compared to pass or fail our segregation energies at interfaces. Against the only one, a loosely measured enthalpy at Al's interface with Al₂O₃, r²SCAN bound the guest too weakly, by 57% of the measured size.", "clean_interface": {"method": "r²SCAN", "surface_cells_of_wire_and_partner": [13, 21], "angle_between_their_shortest_lattice_vectors_deg": 11.3, "wire_strain_percent": 0, "partner_principal_strains_percent": [1.7, -1.2], "wire_thickness_A": 12.9, "partner_thickness_A": 9.5, "wire_atoms_in_a_full_layer": 26, "wire_atoms_added_at_the_interface": 0, "wires_outer_layers": [{"atoms": 26, "spacing_from_the_partners_first_layer_A": 2.29}], "pairs_across_the_interface": {"Al-N": {"shortest_A": 3.57}, "Al-Ti": {"shortest_A": 2.63, "within_3.37_A": {"pairs_per_nm2": 20.8, "mean_A": 2.97}}, "Ru-N": {"shortest_A": 3.34}, "Ru-Ti": {"shortest_A": 2.37, "within_3.67_A": {"pairs_per_nm2": 28.1, "mean_A": 2.94}}}, "work_of_separation_J_m2": 4.7, "work_of_parting_one_layer_within_the_wire_J_m2": 4.18, "found_by": "learned potentials' searches over translations and the number of the wire's formula units, with the lowest forms relaxed in r²SCAN. The orientation and termination were chosen, and the interface was kept sharp."}, "in_the_perfect_crystal": [{"form": "interstitial", "r²SCAN": {"nearest_site_of_the_clean_cell_A": 1.49, "guest_to_neighbours_A": {"Al": [1.97, 1.97], "Ru": [2.04, 2.04, 2.04, 2.04]}, "guest_Voronoi_volume_A3": 8.2, "largest_move_of_the_host_A": 0.48, "guest_Bader_charge_e": -1.06, "guest_Hirshfeld_moment_muB": 0.0}, "PBEsol": {"guest_Hirshfeld_moment_muB": 0.0}, "RPBE": {"guest_Hirshfeld_moment_muB": 0.0}}], "at_the_interface": [{"form": "interstitial, 0.3 Å from the plane", "such_places_per_nm2": 0.61, "r²SCAN": {"nearest_site_of_the_clean_cell_A": 1.72, "guest_to_neighbours_A": {"Al": [2.05, 2.11], "Ru": [2.09, 2.26], "Ti": [2.19, 2.22, 2.37]}, "guest_Voronoi_volume_A3": 9.5, "largest_move_of_the_host_A": 0.36, "guest_Bader_charge_e": -1.79, "guest_Hirshfeld_moment_muB": 0.0, "segregation_energy_eV": -1.05}, "PBEsol": {"guest_Hirshfeld_moment_muB": 0.0}, "RPBE": {"guest_Hirshfeld_moment_muB": 0.0}}, {"form": "interstitial, on the plane", "such_places_per_nm2": 0.61, "r²SCAN": {"nearest_site_of_the_clean_cell_A": 1.76, "guest_to_neighbours_A": {"Ru": [1.95, 2.03], "Al": [2.05], "Ti": [2.12, 2.15, 2.22]}, "guest_Voronoi_volume_A3": 9.1, "largest_move_of_the_host_A": 0.3, "guest_Bader_charge_e": -1.29, "guest_Hirshfeld_moment_muB": 0.0, "segregation_energy_eV": -1.0}}, {"form": "interstitial, 0.3 Å from the plane", "such_places_per_nm2": 0.61, "r²SCAN": {"nearest_site_of_the_clean_cell_A": 1.75, "guest_to_neighbours_A": {"Al": [2.06, 2.12], "Ru": [2.13, 2.17], "Ti": [2.18, 2.26, 2.35]}, "guest_Voronoi_volume_A3": 9.5, "largest_move_of_the_host_A": 0.37, "guest_Bader_charge_e": -1.73, "guest_Hirshfeld_moment_muB": 0.0, "segregation_energy_eV": -0.89}}, {"form": "interstitial, 0.4 Å from the plane", "such_places_per_nm2": 0.61, "r²SCAN": {"nearest_site_of_the_clean_cell_A": 1.69, "guest_to_neighbours_A": {"Al": [2.05, 2.09], "Ru": [2.07, 2.19], "Ti": [2.26, 2.29, 2.5], "N": [2.78]}, "guest_Voronoi_volume_A3": 9.5, "largest_move_of_the_host_A": 0.39, "guest_Bader_charge_e": -1.73, "guest_Hirshfeld_moment_muB": 0.0, "segregation_energy_eV": -0.78}}, {"form": "interstitial, 0.3 Å from the plane", "such_places_per_nm2": 0.61, "r²SCAN": {"nearest_site_of_the_clean_cell_A": 1.79, "guest_to_neighbours_A": {"Ru": [2.03, 2.33], "Al": [2.07, 2.11], "Ti": [2.16, 2.25, 2.52]}, "guest_Voronoi_volume_A3": 9.6, "largest_move_of_the_host_A": 0.35, "guest_Bader_charge_e": -1.75, "guest_Hirshfeld_moment_muB": 0.0, "segregation_energy_eV": -0.57}}, {"form": "interstitial, 0.5 Å from the plane", "such_places_per_nm2": 0.61, "r²SCAN": {"nearest_site_of_the_clean_cell_A": 1.64, "guest_to_neighbours_A": {"Ru": [2.05, 2.19], "Al": [2.06, 2.07], "Ti": [2.22, 2.36, 2.76]}, "guest_Voronoi_volume_A3": 9.6, "largest_move_of_the_host_A": 0.46, "guest_Bader_charge_e": -1.69, "guest_Hirshfeld_moment_muB": 0.0, "segregation_energy_eV": -0.55}}], "lowest_form": {"segregation_energy_eV": {"r²SCAN": -1.05, "PBEsol": -1.06, "RPBE": -0.95}, "agreement": "The methods agree on the sign. In r²SCAN, PBEsol and RPBE the interface binds the guest. They span 0.11 eV, or 10% of the largest."}, "cohesion": {"method": "The cell is parted between its two materials by 13 Å of vacuum, with a dipole correction, and relaxed. The change in the work of separation is the guest's energy on the faces less that in its lowest form at the interface (Rice and Wang's measure), so a positive one strengthens it and a negative one embrittles it. This is ideal brittle parting, with no plasticity, and it matters only as far as the guest gathers there. r²SCAN relaxed 5 of the potential's forms on the faces. The two materials stay joined at the cell's second interface.", "lab_check": "This sort missed its lab check, of the sign of a guest's effect on adhesion. With the guest in the lowest form that counted on either face, r²SCAN (in some cases r²SCAN+rVV10) had the right sign in 12 of 13 cases where it lowers a measured adhesion, and in 6 of 11 where it raises one (3 of 11 before we found values on oxides' faces unsound, and stopped counting them). With the guest kept on the wire's face those were 9 of 13 and 9 of 11. Most of the measurements are loose, and a bare face can be far more reactive than a real one.", "doubts": ["Some of these results are doubtful; see the notes after them."], "with_the_guest_on_the_face_of_the_wire": {"form": "added, 1.2 Å beyond the outermost plane of the face of RuAl", "r²SCAN": {"guest_to_neighbours_A": {"Ru": [1.93, 1.93], "Al": [2.42, 2.42]}, "largest_move_of_the_host_A": 0.06, "guest_Bader_charge_e": -0.23, "guest_Hirshfeld_moment_muB": 0.01, "change_in_work_function_eV": 0.09, "segregation_energy_eV": -1.12}, "PBEsol": {"guest_Hirshfeld_moment_muB": 0.0}, "RPBE": {"guest_Hirshfeld_moment_muB": 0.0}, "change_in_work_of_separation_eV_per_guest": {"r²SCAN": -0.08, "PBEsol": -0.04, "RPBE": -0.06}, "at_this_coverage": {"r²SCAN": {"J_m2": -0.01, "percent_of_the_clean_work": -0.2}}, "agreement": "In r²SCAN and RPBE it lowers the work of separation of the interface. In PBEsol the value is within 0.05 eV of zero. They span 0.04 eV, or 50% of the largest."}, "with_the_guest_on_the_face_of_the_other_material": {"form": "added, 1.3 Å beyond the outermost plane of the face of TiN", "r²SCAN": {"guest_to_neighbours_A": {"Ti": [2.14, 2.14, 2.14]}, "largest_move_of_the_host_A": 0.06, "guest_Bader_charge_e": -1.34, "guest_Hirshfeld_moment_muB": 0.11, "change_in_work_function_eV": 0.1, "segregation_energy_eV": -0.11}, "PBEsol": {"guest_Hirshfeld_moment_muB": 0.03}, "RPBE": {"guest_Hirshfeld_moment_muB": 0.05}, "change_in_work_of_separation_eV_per_guest": {"r²SCAN": 0.94, "PBEsol": 1.01, "RPBE": 0.87}, "at_this_coverage": {"r²SCAN": {"J_m2": 0.09, "percent_of_the_clean_work": 2.0}}, "agreement": "The methods agree on the sign. In r²SCAN, PBEsol and RPBE it raises the work of this parting, which isn't the easiest. They span 0.14 eV, or 14% of the largest."}, "notes_on_the_results": {"doubts": ["In r²SCAN, PBEsol and RPBE, on the faces, the cell without the guest is magnetic, and the guest can change its moments.", "The clean RuAl parts more easily within itself, so this isn't where the joint would break, and its own atoms may also gain by staying on the other face."]}}, "structure": {"about": "The lowest form at the interface, relaxed in r²SCAN, in Å, from the guest outwards. The interface is normal to z.", "cell": [[-2.983, 8.436, 0.0], [-17.896, -4.218, 0.0], [0.049, 0.296, 22.402]], "atoms": "B 0.00 0.00 0.00; Al -1.76 -0.14 -1.04; Ru 0.03 1.94 -0.77; Al 1.77 -0.13 -1.14; Ti 1.49 0.64 1.48; Ti -0.55 -1.59 1.46; Ru 0.18 -2.11 -0.79; Ti -1.45 1.21 1.42; Ru 0.01 -0.06 -2.98; N 1.15 -1.07 2.59; N 0.19 1.74 2.61; N -1.84 -0.46 2.61; Ti 2.41 -2.24 1.37; Ru 2.91 2.07 -0.82; Ru -2.95 2.06 -0.73; Ti 0.52 3.39 1.40; Ru -2.96 -2.25 -0.66; Ti -0.16 0.06 3.81; Ti -3.47 -1.03 1.45; Al -1.47 2.07 -2.97; Al -1.47 -2.15 -2.96; Ru 3.22 -2.17 -0.86; Al 1.49 2.08 -3.05; Al 1.54 -2.16 -3.04; N 3.22 1.13 2.56; N -0.86 -3.30 2.60; Ru -3.02 -0.03 -3.05; Ru 3.01 -0.03 -3.19; Al -1.36 4.17 -0.99; N -2.81 2.34 2.62; Al -1.36 -4.28 -0.95; Al 1.57 4.18 -1.05; Al -4.51 0.01 -0.96; Al 4.49 0.03 -1.24; Ti 0.43 -4.43 1.48; Ti 4.51 -0.01 1.40; Ti 3.59 2.78 1.39; Ti 2.85 -0.56 3.76; Ti 0.85 -2.77 3.77; Ti 1.88 2.25 3.76; Ti -2.56 -3.84 1.46; Ti -1.12 2.87 3.77; Ti -2.14 -2.17 3.81; Ti -3.14 0.68 3.80; Ti -4.47 1.85 1.39; N 2.15 -3.91 2.53; N 4.14 -1.69 2.53; N 2.20 3.91 2.53; Ru 0.03 4.18 -3.04; Ru 0.04 -4.24 -2.99; N 1.53 0.57 5.01; N -0.47 -1.64 5.04; Al -1.46 -0.01 -5.13; N -3.81 -2.69 2.63; N -1.46 1.18 5.04; Al 1.45 -0.01 -5.20; N -4.78 0.14 2.60; Ru 0.00 -2.13 -5.11; Ru 0.00 2.10 -5.13; Al -4.46 2.11 -2.93; Al -4.49 -2.12 -2.92; Al 4.43 2.14 -3.09; Al 4.52 -2.13 -3.10; Ru -2.97 -4.23 -2.96; Ru 2.99 4.22 -3.07; N 2.52 -2.24 5.00; N 0.53 3.39 5.00; Ru 5.74 2.18 -0.83; N -3.46 -1.02 5.06; Al 4.38 4.30 -1.01; Ru -2.97 2.09 -5.07; Al -4.46 -4.26 -0.93; Ru -2.99 -2.11 -5.05; Ti 5.46 -2.82 1.37; Ti 3.82 -3.38 3.72; Ru 2.97 2.09 -5.17; Ru 2.99 -2.12 -5.17; Ti 4.87 1.63 3.73; Ru -5.96 2.10 -0.70; Ru -5.99 -2.02 -0.65; Ru 6.04 -1.96 -0.80; Ti 1.20 -1.11 6.24; Ti 0.21 1.69 6.27; Ti -5.45 -3.26 1.47; Ti -6.38 -0.44 1.47; Ti -1.81 -0.51 6.29; Ti -5.10 -1.56 3.84; Ti -4.13 3.47 3.83; Ru -5.99 0.02 -2.97; N 5.23 3.31 2.57; N 3.51 2.78 4.99; N 6.20 0.50 2.51; N 4.51 -0.03 4.99; Ru 5.97 0.04 -3.16; Al -1.48 -4.22 -5.09; Al -4.50 0.00 -5.12; N -2.47 -3.83 5.07; Al 1.50 -4.23 -5.15; Al 1.50 4.21 -5.19; N -2.46 3.99 5.03; Al 4.49 -0.01 -5.27; N -4.45 1.79 5.06; Ti 3.84 4.46 3.75; N -5.79 2.94 2.65; Ti 5.84 -1.17 3.74; Ti 6.61 2.20 1.38; Ti 3.18 1.11 6.27; Ti -4.14 -4.37 3.84; Ti -0.78 -3.31 6.30; Ti -2.76 2.30 6.29; Ru -0.02 0.01 -7.28; Ti -6.11 1.25 3.79; N -0.11 0.02 7.43; Al 7.37 0.16 -1.11; N -6.72 -2.09 2.65; Ti 5.55 4.99 1.40; Al -7.58 0.07 -0.94; Al -1.51 -2.10 -7.19; Al -1.49 2.12 -7.21; Ti 2.18 3.93 6.23; Al 1.48 -2.11 -7.25; Ti 4.19 -1.70 6.22; Ti 7.53 -0.69 1.43; Ti 2.20 -3.91 6.27; Al 1.48 2.11 -7.27; Ru -2.98 0.01 -7.22; Ti -3.76 -2.70 6.35; Ru -5.99 -4.19 -2.96; Ru 2.97 -0.01 -7.32; Ru 5.94 4.26 -3.02; Ti -4.80 0.11 6.31; Ti -7.44 2.38 1.40; N 5.50 -2.84 4.98; N 7.17 -2.32 2.55; Al -4.48 -4.21 -5.07; N 2.87 -0.57 7.42; N 1.85 2.22 7.46; N 0.92 -2.78 7.48; N -5.78 -4.92 2.64; Al 4.47 4.21 -5.18; N -1.09 2.82 7.48; Ru -5.97 2.12 -5.03; Ru -5.98 -2.11 -5.04; N -2.09 -2.17 7.53; N -3.12 0.62 7.46; N -5.44 -3.23 5.08; Ru 5.96 2.12 -5.16; Ru 5.98 -2.11 -5.17; N -7.73 0.72 2.61; N -6.44 -0.41 5.07; Al 7.41 2.17 -3.02; Al -7.49 -2.06 -2.92; Al -7.48 2.13 -2.91; Al 7.46 -2.08 -3.02; Ru -0.01 -4.20 -7.23; Ru 0.00 4.22 -7.29; N 6.50 2.18 5.01; Al 7.30 4.30 -0.94; Al -7.49 -4.08 -0.94; Al -4.46 2.12 -7.12; Al -4.48 -2.11 -7.15; Ti 6.84 3.86 3.80; Ti 5.14 3.32 6.22; Ti -0.38 -1.64 8.59; Ti 7.84 1.04 3.76; Ti 6.14 0.52 6.26; Al 4.48 2.09 -7.27; Al 4.48 -2.12 -7.29; Ti 1.55 0.52 8.67; Ti -1.43 1.09 8.64; Ru -2.99 -4.21 -7.18; Ti -8.33 -2.62 1.45; Ti -7.11 -3.78 3.82; Ru 2.99 4.20 -7.31; N 5.50 5.00 5.01; Ti -8.07 -0.95 3.84; N 4.81 1.65 7.45; N 7.48 -0.63 5.01; Al -7.47 0.01 -5.08; Ti -5.76 2.93 6.32; N 3.86 -3.38 7.44; N 8.22 2.72 2.62; Ru 8.76 2.21 -0.74; Al 7.47 0.01 -5.20; Ru 8.91 -1.97 -0.69; N -4.06 3.42 7.50; N -5.12 -1.54 7.53; Ti 2.61 -2.23 8.61; Ti 0.52 3.39 8.63; Ru -9.00 2.18 -0.69; N -7.43 2.40 5.08; Ru -5.96 0.00 -7.19; Ti -7.42 -5.51 1.42; Ti -3.44 -1.02 8.66; N 7.19 5.51 2.59; Ru 8.93 0.06 -3.02; N 3.80 4.46 7.41; Ti -9.33 0.17 1.49; Ru 5.99 -0.03 -7.32; Ru -9.00 0.04 -2.98; Ti -6.77 -2.10 6.31; N 5.83 -1.15 7.42; Al -1.53 0.04 -9.39; N 9.16 -0.10 2.57; Al 1.47 0.02 -9.42; Ru -0.04 -2.06 -9.34; Ru -0.02 2.14 -9.37; N -4.08 -4.38 7.54; Ti 3.45 2.80 8.59; Ti 8.83 -1.78 3.77; Ti 4.52 -0.01 8.66; N -6.11 1.24 7.52; Ti 7.16 -2.29 6.25; Ti -2.34 -3.84 8.70; Ti -2.39 4.00 8.65; Ti -4.41 1.71 8.62; Ti -5.77 -4.90 6.32; Al 7.44 4.23 -5.13; Al -7.47 -4.21 -5.11; Ru -3.01 -2.09 -9.30; Ru -3.00 2.16 -9.29; Ti -9.07 1.84 3.81; Ti -7.79 0.74 6.33; Ru 2.95 -2.10 -9.39; Ru 3.00 2.08 -9.39; N -8.42 -2.63 5.05; Al -7.49 -6.28 -2.93; Ru -5.97 -4.23 -7.19; Ru 5.97 4.18 -7.27; Al -1.54 -4.17 -9.31; Al -4.46 0.01 -9.31; Al 1.45 -4.18 -9.39; Al 1.48 4.21 -9.44; Al 4.49 -0.04 -9.43; Ru -8.97 2.12 -5.04; Ru 8.94 -2.10 -5.10; N -7.43 -5.44 5.05; Ru -8.95 -2.09 -5.09; Al -7.46 2.10 -7.10; Al -7.45 -2.13 -7.17; Ti 5.51 -2.81 8.60; Al 7.48 2.09 -7.23; Ti 8.13 2.73 6.26; Al 7.47 -2.14 -7.25; N -9.42 0.19 5.05; Ti -5.40 -3.25 8.69; N 6.76 3.87 7.44; Ru -0.01 0.41 10.77; N 7.79 1.08 7.47; Ti -6.50 -0.42 8.68; Ti 6.41 2.20 8.57; N -7.11 -3.75 7.51; Ti 7.14 5.55 6.30; Ti 9.12 -0.07 6.29; N -8.15 -0.94 7.49; Al -4.51 -4.22 -9.25; Ru -5.96 2.13 -9.19; Ru 3.03 0.30 10.76; Ru -2.94 0.39 10.79; Al 1.40 -1.72 10.99; Ru -5.96 -2.13 -9.28; Al 4.51 4.15 -9.42; Al -1.58 -1.73 11.05; Ru 6.02 2.05 -9.37; Ti 5.41 4.99 8.61; Ru 5.98 -2.16 -9.40; Al 1.56 2.40 11.01; Al -1.52 2.52 11.04; Ti 7.47 -0.55 8.64; Ru -0.14 -3.81 10.82; Ru -8.94 -0.02 -7.20; Ru 8.96 -0.03 -7.26; Ru -0.05 4.58 10.72; Ti -7.44 2.38 8.66; N 8.79 -1.75 7.49; Al -7.40 -0.04 -9.27; Ru 3.06 4.40 10.71; N -9.12 1.86 7.55; Al 4.47 -1.83 10.97; Ru -3.13 -3.90 10.93; Al 7.50 -0.07 -9.42; Al -4.49 -1.80 11.10; Al -7.47 -6.35 -7.15; Al 4.65 2.32 11.00; Al -4.48 2.53 11.17; Ru -5.79 0.37 10.85; Ru 6.07 0.19 10.75; Ti -8.46 -2.62 8.67; Ti -7.47 -5.37 8.63; Al 7.52 4.14 -9.33; Al -7.45 -4.27 -9.33; Ti -9.53 0.17 8.68; Ru -8.94 2.05 -9.20; Ru -5.98 -4.09 10.86; Ru -8.91 -2.17 -9.33; Ru 8.97 -2.19 -9.33; Ru 6.21 4.39 10.80; Al -7.29 -1.90 11.06; Al 7.54 -1.98 11.00; Al -7.43 2.07 -11.11; Al 7.67 2.29 10.99; Ru -8.66 0.21 10.89; Ru 9.04 0.13 10.75; Al -10.28 2.22 11.17"}, "run_times": ["relaxations with the learned potential PET-MAD, which propose the guest's sites, 3 runs (128 to 303 atoms): 141 to 718 s each on 16 vCPUs (AMD EPYC).", "r²SCAN relaxation, 3 runs (128 to 129 atoms): 128 to 289 s each on 8 vCPUs (AMD EPYC).", "r²SCAN single point, with a search for lower electronic states, in the DFT code, 11 runs (128 to 304 atoms): 37 to 272 s each on one H200.", "r²SCAN single point, with a search for lower electronic states, in the DFT code (129 atoms): 337 s on 16 vCPUs (AMD EPYC).", "PBEsol stresses of the perfect crystal, for its lattice, in the DFT code (2 atoms): 5 s on 16 vCPUs (AMD EPYC).", "PBEsol single point, with a search for lower electronic states, in the DFT code (129 atoms): 134 s on 16 vCPUs (AMD EPYC).", "PBEsol single point, with a search for lower electronic states, in the DFT code, 7 runs (128 to 304 atoms): 22 to 68 s each on one H200.", "RPBE stresses of the perfect crystal, for its lattice, in the DFT code (2 atoms): 5 s on 16 vCPUs (AMD EPYC).", "RPBE single point, with a search for lower electronic states, in the DFT code (129 atoms): 209 s on 16 vCPUs (AMD EPYC).", "RPBE single point, with a search for lower electronic states, in the DFT code, 3 runs (128 to 303 atoms): 24 to 60 s each on one H100.", "r²SCAN relaxation, 8 runs (303 to 304 atoms): 16 to 130 s each on one H200.", "r²SCAN relaxation, 8 runs (303 to 304 atoms): 386 to 1,026 s each on 16 vCPUs (AMD EPYC, Intel Xeon).", "RPBE single point, with a search for lower electronic states, in the DFT code, 4 runs (304 atoms): 48 to 80 s each on one H200.", "r²SCAN single point, with a search for lower electronic states, in the DFT code (303 atoms): 256 s on one H100."]}